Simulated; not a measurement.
{"title": "Diffusion of Ge through PtAl₂, by Al vacancies", "series": ["Ge in intermetallic compounds, on a host atom's site", "Guests in PtAl₂, on the Al site"], "method": "Plane-wave PAW DFT in our DFT code, in a neutral periodic cell of the ideal crystal, of fixed size, at 0 K, with no zero-point energy or spin–orbit coupling. The learned potential PET-OMat-S 1.0 proposed starting structures, and gives none of the values. r²SCAN relaxed them with quicker settings: a 2×2×2 k-mesh, a smearing of 0.2 eV, coarser grids, larger cores for a host's late metals, and plane waves that fade out around 390 eV. r²SCAN's energies are single points at those structures, on a 6×6×6 mesh (interpolated from a coarser one) with that cutoff at 570 eV and a search for lower electronic and magnetic states, and are extrapolated from a smearing of 0.1 eV to none. PBEsol, RPBE and optB86b-vdW gave single points on the coarse mesh, with spin only where r²SCAN has moments and with those structures stretched to each one's own lattice, and take r²SCAN's correction for the mesh.", "search": "The potential found 5 forms and tried 27 paths between them. r²SCAN then made 6 relaxations, screened the saddles that could matter by single points, and made 3 climbing-image elastic bands, from bent starts. No saddle's vibrations were calculated. The search allows one vacancy, within 5.4 Å of the guest, and at most one host atom on a wrong site, so it leaves out clusters of vacancies. This is diffusion through the perfect lattice, while in a real film grain boundaries are often much faster.", "definitions": "The migration barrier is the highest saddle of the lowest path found on which the guest can travel without end, over the defect's lowest form. The pair has to travel as a whole, so the vacancy must also get round the guest, or leave it and come back. A binding energy is positive where the two attract. The activation energies are the highest saddle over the lone guest on its site, with and without the cost of making the vacancy, and hold at low temperature while few guests are paired. But where a vacancy costs less than the binding energy, most guests on these sites are paired in equilibrium, so the one with equilibrium vacancies counts from the pair, and equals the migration barrier. Clusters aren't allowed for. A guest that prefers another sort of site has to pay that difference too. A removed host atom goes to a reservoir at either of two limits. Each is where the host meets that pure element (face-centred cubic Pt; face-centred cubic Al) or, if that comes first, where the other element's vacancies cost nothing. Each method has its own limits, which are named as in r²SCAN. These are outer bounds, which ignore antisites, the host's other compounds and any that the guest would form. A relaxation volume is by how much the defect would swell a free crystal, and directions are on the conventional cell's three axes.", "known_errors": "Against measurements, the main method's activation energies with equilibrium vacancies, taken at a pure element's chemical potential or midway between the two and not at these records' narrower limits, were 51% off on average (2.25 eV, and at worst 101% too high, for Mo in MoSi₂) for 10 cases in TiC, ZrC, NbC, NiAl, MoSi₂, TiSi₂, CoSi₂ and TiN, and 9 were too high. That misses our mark for the values. The other functionals erred alike. The cell's size and the search's limits explain a part. The rest, which wasn't tested, is probably that real samples are off stoichiometry, and diffuse by clusters of defects or along boundaries. So diffusion in a real film may be many decades faster. The barrier wasn't checked apart from the other terms. In tests, a final mesh 1.6 times as dense moved 9 barriers by 0.01 eV on average (0.4% of their size, and 0.03 eV at most), and 21 vacancies' formation energies by 0.03 eV on average (1.4% of their size, and 0.13 eV at most). Cells of twice the size moved 14 barriers by 0.09 eV on average (3.0% of their size, and 0.39 eV at most), and 12 vacancies' formation energies by 0.07 eV on average (2.3% of their size, and 0.29 eV at most). VASP in our DFT code's place moved 7 barriers by 0.01 eV on average (0.3% of their size, and 0.02 eV at most), and 4 vacancies' formation energies by 0.01 eV on average (0.3% of their size, and 0.02 eV at most). The search can miss a lower path or form. Of 53 routes that a test searched again, twice as hard and with other potentials, 4 ended with a saddle or a resting form over 0.1 eV lower, and 2 with one that much higher, by up to 23% of the barrier. Binding energies are less sure in proportion. The denser mesh moved 7 of them by 0.03 eV on average (9% of their size, and 0.06 eV at most), and the larger cells moved 10 by 0.04 eV (10%, and 0.14 eV at most).", "host": {"name": "PtAl₂", "structure": "fluorite", "space_group": "Fm-3m (225)", "r²SCAN lattice constants, Å": [5.906, 5.906, 5.906], "r²SCAN bulk modulus, GPa": 141, "supercell": "96 sites, at least 11.81 Å from their images", "formation energy, eV per atom": {"r²SCAN": -0.97, "PBEsol": -0.87, "RPBE": -0.88, "optB86b-vdW": -0.88}, "r²SCAN mean Bader charges, e": {"Pt": -4.03, "Al": 2.02}, "r²SCAN chemical potentials, in eV from the pure elements'": {"Pt-rich": {"Pt": 0.0, "Al": -1.45}, "Al-rich": {"Pt": -2.9, "Al": 0.0}}}, "values": {"migration barrier, eV": {"r²SCAN": 1.3, "PBEsol": 1.2, "RPBE": 1.08, "optB86b-vdW": 1.11}, "vacancy's formation energy, eV": {"against pure Al": {"r²SCAN": 2.47, "PBEsol": 2.51, "RPBE": 2.12, "optB86b-vdW": 2.34}, "Pt-rich": {"r²SCAN": 1.02, "PBEsol": 1.21, "RPBE": 0.8, "optB86b-vdW": 1.01}, "Al-rich": {"r²SCAN": 2.47, "PBEsol": 2.51, "RPBE": 2.12, "optB86b-vdW": 2.34}}, "activation energy with equilibrium vacancies, eV": {"Pt-rich": {"r²SCAN": 2.13, "PBEsol": 2.24, "RPBE": 1.73, "optB86b-vdW": 1.96}, "Al-rich": {"r²SCAN": 3.58, "PBEsol": 3.54, "RPBE": 3.05, "optB86b-vdW": 3.29}}, "binding energy of the lowest pair, eV": {"r²SCAN": 0.19, "PBEsol": 0.17, "RPBE": 0.16, "optB86b-vdW": 0.16}, "activation energy at a fixed concentration of vacancies, eV": {"r²SCAN": 1.11, "PBEsol": 1.04, "RPBE": 0.93, "optB86b-vdW": 0.95}, "r²SCAN binding energy of a pair 5.11 Å apart, partly with the quicker settings, eV": 0.06, "the path's highest hop that moves the guest": {"in which": "the guest moves 2.96 Å", "its top over the lowest pair, eV": {"r²SCAN": 1.3, "PBEsol": 1.2, "RPBE": 1.08, "optB86b-vdW": 1.11}}, "directions": "That barrier is for travel in all three dimensions.", "agreement": "r²SCAN, PBEsol, RPBE and optB86b-vdW put the migration barrier from 1.08 to 1.30 eV, a spread of 17% of r²SCAN's value."}, "rates": {"about": "Each is log₁₀ of a rate in s⁻¹, as ν exp(−E/kT) with that functional's energy. ν is 3.1 THz, the frequency in a sine-shaped well of the limiting hop's r²SCAN height, length and mass. That leaves out the entropy and the number of equivalent hops, which can add two or more decades, and an error of 0.1 eV is 0.75 decades at 400 °C.", "one pair's passages over the highest saddle": {"100 °C": {"r²SCAN": -5.1, "PBEsol": -3.8, "RPBE": -2.2, "optB86b-vdW": -2.5}, "400 °C": {"r²SCAN": 2.7, "PBEsol": 3.5, "RPBE": 4.4, "optB86b-vdW": 4.2}, "800 °C": {"r²SCAN": 6.4, "PBEsol": 6.8, "RPBE": 7.4, "optB86b-vdW": 7.3}}}, "the lowest form, in r²SCAN": {"form": "The guest is on a site of Al, 0.0 Å from its centre. Empty site: Al (3.0 Å from the guest).", "guest's nearest atoms' distances, Å": {"Pt": [2.54, 2.54, 2.57, 2.57], "Al": [2.94, 2.94, 2.94, 2.94, 2.95]}, "guest's Bader charge, e": 0.28, "guest's Bader volume, Å³": 17.5, "guest's moment, μB": 0.0, "relaxation volume, Å³": -5.4, "atoms around the guest (x y z from it, Å)": "Pt 1.46 -1.48 -1.45; Pt -1.46 -1.48 1.46; Pt -1.48 1.49 -1.48; Pt 1.48 1.49 1.48; Al -0.02 -0.01 -2.94; Al 2.94 -0.01 0.02; Al -2.94 -0.01 -0.02; Al 0.02 -0.01 2.94; Al 0.00 2.95 0.00"}, "the highest saddle, in r²SCAN": {"on a hop in which": "the guest moves 2.96 Å", "guest's nearest atoms' distances, Å": {"Pt": [2.38, 2.38], "Al": [3.02, 3.02, 3.02, 3.02]}, "guest's Bader charge, e": 0.38, "guest's Bader volume, Å³": 19.4, "guest's moment, μB": 0.0, "relaxation volume, Å³": -1.0, "atoms around the guest (x y z from it, Å)": "Pt -2.05 0.00 1.20; Pt 1.20 0.00 -2.05; Al -0.44 1.48 2.59; Al -0.44 -1.48 2.59; Al 2.59 1.48 -0.44; Al 2.59 -1.48 -0.44; Pt 1.03 2.85 1.03; Pt 1.03 -2.85 1.03"}, "path": {"about": "Energies here are r²SCAN's with the quicker settings, over form A, which is the lowest with the final ones. These hops can be repeated without end, and each round advances the guest by 2.09 Å along [1 1 0] on average.", "forms": {"A": {"energy, eV": 0.0, "form": "The guest is on a site of Al, 0.0 Å from its centre. Empty site: Al (3.0 Å from the guest)."}, "B": {"energy, eV": 0.18, "form": "The guest is on a site of Al, 0.04 Å from its centre. Empty site: Al (4.1 Å from the guest)."}}, "hops": [{"from": "A", "to": "B", "in which": "an atom of Al moves 2.94 Å", "top, eV": 1.07}, {"from": "B", "to": "A", "in which": "an atom of Al moves 2.94 Å", "top, eV": 1.07}, {"from": "A", "to": "A", "in which": "the guest moves 2.96 Å", "top, eV": 1.23}]}, "run_times": ["r²SCAN relaxation of the perfect supercell, in our DFT code (96 atoms): 54 s on 16 vCPUs (Intel Xeon).", "r²SCAN single points at the full cutoff, on the fine mesh with a search for lower electronic states, and on the coarse mesh, in our DFT code, 6 runs (95 to 96 atoms): 28 to 35 s each on one H100.", "single points in PBEsol, RPBE, optB86b-vdW, in our DFT code, 4 runs (95 to 96 atoms): 10 to 34 s each on one H100.", "relaxations of a reference crystal or molecule in each functional, in our DFT code, 8 runs (1 to 8 atoms): 6 to 21 s each on 8 vCPUs (AMD EPYC, AMD EPYC 9755, Intel Xeon Platinum 8488C).", "a search for forms and paths with the learned potential PET-OMat-S 1.0, which only proposes structures (95 atoms): 310 s on 8 vCPUs (AMD EPYC).", "a stretch of the search for the lowest path, which is many r²SCAN relaxations and elastic bands, in our DFT code (95 atoms): 49 s on one H100.", "a search for single sites' forms with the learned potential PET-OMat-S 1.0, which only proposes structures, 2 runs (95 to 96 atoms): 69 to 190 s each on 4 vCPUs (AMD EPYC, Intel Xeon).", "r²SCAN relaxations of one site, in our DFT code, 2 runs (95 to 96 atoms): 23 to 29 s each on 8 vCPUs (AMD EPYC, AMD EPYC 9755)."]}